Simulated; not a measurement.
{"formula": "PdTe2", "space_group": "P-3m1", "property": "the band gap in LAK, TASK, mTASK or HLE17, semilocal stand-ins for a hybrid", "method": {"name": "a meta-GGA made for gaps, starting from the crystal as relaxed in r²SCAN+rVV10", "program": "VASP 6.6.1", "settings": {"functional": "LAK"}, "run_in": "LAK", "in_general": "Each meta-GGA is self-consistent on the ground state's structure and magnetic order, without spin–orbit coupling. Against measured gaps, our mean signed errors for s–p semiconductors and for insulators over 4.5 eV were: TASK +0.1 and −0.5 eV, mTASK +0.4 and +0.5, LAK −0.2 and −2.4, HLE17 −0.3 and −1.7, and r²SCAN −0.6 and −2.5. All were low for oxides with empty d shells, and TASK averaged −0.7 in oxides and fluorides. VASP gives the levels, and our own scripts find the band edges. Any check in GPAW calls Libxc through a wrapper of our own for LAK and HLE17, and makes some of its PAW files afresh."}, "structure": {"cell": {"a": 4.052, "c": 5.161}, "sites": [["Pd", "1a", 0, 0, 0], ["Te", "2d", "1/3", "2/3", 0.2658]], "relaxed_in": "r²SCAN+rVV10", "starting_structure": "a measured one from the Crystallography Open Database"}, "values": {"band_gap_in_LAK_in_eV": 0, "excess_of_the_least_direct_gap_over_the_band_gap_in_LAK_in_eV": null}, "notes_on_the_results": {"notes": ["Band gap in LAK, by VASP, on the structure that r²SCAN+rVV10 gave: none, so it is a metal. It was run without spin, as the ground state has no moments, so a gap that needs moments, as a Mott insulator's does, would be missed.", "Band gap in r²SCAN+rVV10 itself, by our DFT code in the ground state: none, so it is a metal."]}, "run_times": {"this_calculation": ["VASP, LAK ground state and band-edge search (3 atoms, 384 k-points): 2.5 min on 16 vCPUs (AMD EPYC)."]}}